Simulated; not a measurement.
{"formula": "Ba5P4", "space_group": "Cmce", "property": "relaxed structure and formation energy", "method": {"name": "r²SCAN+rVV10", "program": "dft", "known_error": "On compounds with a large volume per atom in our tests, it missed measured formation enthalpies by 0.06 eV per atom and volumes by 1.7% on average. Its competing phases and elements may have used any of our builds. Put on one zero, their energies agreed within 0.13 meV per atom in nine of ten, but about one magnetic run in fifty ended in another state."}, "notes": ["A learned potential took the relaxation's first steps, and DFT finished it. No distortion of lower symmetry was looked for, except any that an order of spins or orbitals brings, so the crystal may be unstable against one.", "The hull is built from a list of measured and predicted phases of these elements, in the same method. Most of those were relaxed by a learned potential and then loosely by DFT, which in a few left the potential's cell as it was.", "A label such as Ba1 counts that element's sites, in the structure's order.", "The formation energy is relative to bcc Ba and black P (measured enthalpies usually start from red P or else from white P, which lies higher).", "The gap in r²SCAN+rVV10 is typically 20 to 30% too narrow, by our tests."], "structure": {"cell": {"a": 16.526, "b": 8.346, "c": 8.429}, "sites": [["Ba", "4a", 0, 0, 0], ["Ba", "16g", 0.1471, 0.1686, 0.3359], ["P", "8d", 0.1975, 0, 0], ["P", "8f", 0, 0.0977, 0.5961]], "relaxed_in": "r²SCAN+rVV10", "before_relaxation": {"source": "a calculated one from the Materials Project", "space_group": "Cmce", "cell": {"a": 16.729, "b": 8.431, "c": 8.511}, "sites": [["Ba", "4a", 0, 0, 0], ["Ba", "16g", 0.1473, 0.1677, 0.3374], ["P", "8d", 0.197, 0, 0], ["P", "8f", 0, 0.0967, 0.5949]]}}, "values": {"formation_energy_eV_per_atom": -1.291, "energy_above_hull_meV_per_atom": 0, "cohesive_energy_eV_per_atom": 4.1, "band_gap_eV": 1.12, "gap_is_direct": false, "least_direct_gap_eV": 1.31, "density_g_per_cm3": 4.63, "volume_Å3_per_atom": 32.29, "magnetic_order": "none", "dimensions_of_bonding": 3, "is_polar": false, "nearest_neighbours_Å": {"P–P": 2.3, "Ba–P": 3.2}, "neighbours": {"Ba1": "6 P (2 at 3.26, 2 at 3.45 and 2 at 3.50 Å) [BaP₆ octahedron]", "Ba2": "6 P at 3.20 to 3.72 Å and 1 Ba at 3.70 Å", "P1": "7 Ba at 3.20 to 3.27 Å", "P2": "1 P at 2.30 Å and 8 Ba at 3.33 to 3.72 Å"}, "lowest_mixture_of_other_formulas": [{"formula": "Ba4P3", "space_group": "Pbam", "share_of_atoms": 0.778, "formation_energy_eV_per_atom": -1.28, "structure_is_from": "the Materials Project"}, {"formula": "BaP", "space_group": "P-62m", "share_of_atoms": 0.222, "formation_energy_eV_per_atom": -1.242, "structure_is_by_analogy": true}], "energy_above_that_mixture_meV_per_atom": -19}, "measured": ["Measured at an unlisted temperature, in space group Pnma: a = 8.330 Å, b = 16.503 Å and c = 8.405 Å (Derrien et al., Zeitschrift für anorganische und allgemeine Chemie 629, 1601, 2003; COD 1536401). The relaxed volume is 0.6% larger. The relaxed crystal is more symmetric than the measured one: its atoms are displaced by up to 0.08 Å. The measured crystal has twice as many atoms in its primitive cell.", "Measured on Ba5P4 (Pnma): volume 32.10 Å³/atom (diffraction)."], "notes_on_the_results": {"notes": ["Through its 6 P, Ba1 shares faces with 8 Ba, and corners with 16 Ba (Ba–P–Ba 117 to 142°). Through its 6 P, Ba2 shares faces with 4 Ba, edges with 7 Ba, and corners with 13 Ba (Ba–P–Ba 113 to 150°).", "Another structure of this formula, a measured one (COD 1536401) in space group Pnma, is level with the crystal, and has nearly the same volume.", "The relaxed crystal is itself among the listed phases, one from the Materials Project, and the Materials Project or the COD lists a sample in its space group.", "No moments survive from a start with parallel spins.", "The band gap is indirect, from Γ to a point near k = (0, 0.4, 0.22). The least direct gap lies at the zone-boundary point k = (0.5, 0.5, 0.5). Here k is in the reciprocal axes of the conventional cell."]}, "run_times": {"relaxation_and_ground_state": ["r²SCAN+rVV10 single point, 2 runs (18 atoms): 6 s (90 k-points) and 11 s (3×3×3 k-mesh, spin-polarised) on 16 vCPUs (AMD EPYC).", "r²SCAN+rVV10 relaxation (18 atoms, 3×3×3 k-mesh, 5 steps): 10 s on 16 vCPUs (AMD EPYC).", "r²SCAN+rVV10 single point with band energies, 3 runs (18 atoms, 3×3×3 k-mesh): from 7 s (bands at 15 k-points) to 14 s (bands at 47 k-points) on 16 vCPUs (AMD EPYC), summing to 33 s.", "Together these used 16 vCPU-minutes."]}}